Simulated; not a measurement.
{"fragment": "I2", "formula": "I2", "face": "δ-Ni₂Si(100)", "about": "Part of a network of reactions for the thermal atomic layer deposition of Ni2Si on itself. The slab was cut from the crystal at rev-vdW-DF2's lattice (a = 5.016, b = 3.715, c = 7.040 Å), and is 6.9 Å thick, with its lowest 44% of atoms held and Ni outermost. In rev-vdW-DF2 it had the lowest surface energy, by only 1 to 3%, of 57 endings of 9 low-index faces that aren't polar, each in its smallest cell, at chemical potentials midway between those of the film's equilibria with its two neighbouring solids. In rev-vdW-DF2's tests of this slab with Cl, CO and an adatom, a finer k-mesh than the energies' moved an energy of adsorption by up to 0.007 eV (0.5%), a wider cell (where the site was the same) by 0.009 eV (0.7%), and more held layers by 0.07 eV (5.0%), where the percentages are of those energies' mean size. The film is taken to be this form of the crystal, though it may grow in another, or be amorphous.", "method": "Plane-wave PAW DFT. rev-vdW-DF2 made the structures and vibrations, from starts that learned potentials proposed, and r²SCAN+rVV10, optB88-vdW and RPBE are single points on those structures. optB88-vdW is close kin to rev-vdW-DF2, so their agreement shows little, and RPBE has no dispersion, so it binds large fragments too weakly. A star marks what is adsorbed. Each fragment is alone in its cell on a clean face, where a film that grows is crowded and rough. Energies are electronic, with no zero-point energy unless they say so. The slab is Ni48Si24, with its lowest 32 atoms held, in a cell of 1.05 nm² by 25 Å, with a dipole correction. Its k-mesh is 2×2 shifted for structures and 3×3 for energies, which are extrapolated from a Gaussian smearing of 0.2 eV. Each energy had a search for lower electronic states. rev-vdW-DF2's also tested for a magnet, and the other methods have spin only where it found one. Free molecules and solids were relaxed in rev-vdW-DF2 too, in cells and meshes of their own, and each method has one cutoff for them and the slab. Atoms count as bonded within 1.22 times the sum of their covalent radii plus 0.1 Å, and hollows of different stacking aren't told apart. Wavenumbers are with the slab held still, so by the reduced mass the stretch of a bond to one of its atoms is too low, by up to about half where that atom is much the lighter.", "search": "The learned potential PET-MAD relaxed 40 starts, which were made by docking it at random sites. It then tried 16 changes to the lowest. Another learned potential relaxed 48 more starts. DFT relaxed 5 of the proposed structures.", "known_errors": ["Against 9 binding energies of H, O and small molecules on Ru, Rh and Ir, derived from measurements, the mean absolute error was 0.33 eV (29% of the mean size) in rev-vdW-DF2, 0.49 (43%) in r²SCAN+rVV10, 0.33 (29%) in optB88-vdW and 0.29 (25%) in RPBE. In rev-vdW-DF2, all of them were too strong. RPBE's error is mostly that of NH₃ and two alkanes, which it binds too weakly or not at all. In rev-vdW-DF2, 7 differences between them of over 0.2 eV (0.61 on average) were 25% off, and 100% had the right sign. So rev-vdW-DF2 missed our pass mark (0.2 eV and 25%, with differences under 50% off and 85% right in sign). Trends between faces are barely tested. No measured case had a halogen, a precursor or a large ligand, or was on Mo or a compound.", "A random 75 early fragments were searched again, about three times as hard and from another seed. In rev-vdW-DF2 that found a state over 0.1 eV lower (3% of a mean formation energy) in 6 of them, by at most 0.8 eV. The larger ones among them had had about 50 to 65 starts on PET-MAD, where later ones have 112."], "first_starts_that_became_something_else_on_PET-MAD": {"2 I*": 37}, "outcome": "No minimum was found in which it stays whole. In rev-vdW-DF2 the lowest of its starts relaxed to 2 I*.", "run_times": ["a search for a fragment's poses with the learned potential PET-MAD (74 atoms): 162 s on 16 vCPUs (Intel Xeon).", "relaxations with a learned potential, and not DFT (74 atoms): 6 s on one shared H100.", "rev-vdW-DF2 relaxation of a slab, 6 runs (72 to 74 atoms): 23 to 589 s each on 16 vCPUs (AMD EPYC, Intel Xeon).", "rev-vdW-DF2 single point on a slab, with a search for lower electronic states, 2 runs (72 atoms): 17 to 218 s each on 16 vCPUs (AMD EPYC).", "r²SCAN+rVV10 single point on a slab, with a search for lower electronic states (72 atoms): 100 s on 16 vCPUs (AMD EPYC).", "optB88-vdW single point on a slab, with a search for lower electronic states (72 atoms): 37 s on 16 vCPUs (AMD EPYC).", "RPBE single point on a slab, with a search for lower electronic states (72 atoms): 30 s on 16 vCPUs (AMD EPYC)."]}